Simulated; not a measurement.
{"what": "The least recoil energy that knocks H off a surface, as in sputtering and in the ion step of plasma atomic layer etching", "surface": "Si₀.₅Ge₀.₅(100)-(2×1), with one H on each dimer atom, then modified (added HCl: 6 in the cell, or 4.9 per nm²)", "kick": "It's given to the H atom, along the outward normal.", "series": "Other records change the material, its ending, the modifier, its coverage, the kicked atoms or the angle.", "method": "Born–Oppenheimer molecular dynamics in plane-wave PAW DFT, with r²SCAN in VASP, a cutoff of 400 eV and no dipole correction. It has a shifted 2×2 mesh, Gaussian smearing of 0.08 eV, whose free energy it follows, and the PAW files Cl, Ge, H and Si.", "search": "The kicked atoms are given one common velocity, and the rest start still, at 0 K. Velocity Verlet moves them on VASP's forces, with no thermostat and a time step that keeps each move under about 0.1 Å. As bonds stretch, the electrons are solved again from spin-polarised starts, and a lower state is taken. A trial near the threshold then goes back to about where that state became the lower. The energy that it still gains is added to the outward motion of the kicked atoms and their ligands. A trial ends once the leading atom has turned back, or has come clear, with whatever it carries, by 2.5 Å more than the covalent radii's sum and at least 4 Å, or by 0.8 Å less once it's over the whole slab and pulled by under 0.2 eV/Å. One that does neither in 1.6 ps or 700 steps, or that nears the slab's next image, counts as not leaving. One that is clear counts as leaving if it has energy to spare. That is its kinetic energy along the normal, less the binding that remains and the numerical drift of the total energy, of which a hot molecule, or one with atoms that weren't kicked, is charged only its rise's share. The binding comes from the slab and the fragment calculated apart, each neutral and as it stands. Kicks are tried until one that takes it off and one that doesn't lie within 6%. That assumes that a stronger kick never does less, which can fail where the atom runs into others or can take them with it. Where that seemed likely, a weaker kick was tried too.", "limits": "This is one site and one direction, and counts only the first flight. What leaves is taken to be neutral, and the electrons stay in their lowest state that was found. Their total spin is free to change, which a real flight may be too quick for, and would then cost more. There are no vibrations, which would spread the threshold, and no spin–orbit coupling, which would lower it for a heavy open-shell atom. It isn't the ion energy at which sputtering begins, since an ion passes on only part of its energy, and that has to be turned outwards.", "check_against_measurements": "Three thresholds in r²SCAN were checked against electron-beam damage. A threshold's largest part is the energy to free an atom, which was checked by 24 elements' cohesive energies, without zero-point or spin–orbit terms. In r²SCAN those are a mean of 0.36 eV (6%) off, and the differences between elements 0.51 eV (25%), of which 94% have the right sign. The three thresholds meet the marks that were set beforehand, and those differences miss theirs, of 20%. Neither check has a surface of this sort, so it's unchecked.", "slab": "Cl₆Ge₂₈H₃₀Si₂₈, over 122 Å². The slab was cut from the bulk crystal, with 7 atomic layers and an H-capped back. The lowest 2 layers and their H are held. Of the surface before its modification: The alloy is one random arrangement, with each layer half Ge and every dimer Si–Ge, whereas Ge gathers at a real face. The modified layer is the lowest, in r²SCAN+rVV10 in our DFT code, of those that learned potentials proposed after 13,200 trial structures. A plasma leaves a layer that is less ordered, and often thicker. Its lattice is r²SCAN+rVV10's, from our DFT code. Its free atoms were relaxed in r²SCAN in VASP, to a largest force of 0.04 eV/Å.", "threshold_in_r²SCAN": {"eV": 3.35, "between_eV": [3.264, 3.443], "found": "as the middle of those two kicks, to within 2.7%", "the_H_leaves_just_above_it_as": "H", "ratio_to_the_frozen_removal_energy": 1.03}, "the_kicked_atoms": {"about": "In r²SCAN, before the kick. Bonds are judged by distance, up to 1.25 times the covalent radii's sum, but none is counted between a compound's cations, and only one for an H on a non-metal. Bader's charges scatter by about 0.1 e between like atoms, and divide a bond between the host's own atoms unreliably.", "kicked_mass_Da": 1.0, "depth_of_the_H_under_the_highest_atom_Å": 1.98, "bonds_to_the_rest_Å": {"H–Ge": [1.53]}, "Bader_charges_e": {"the_kicked_H": -0.25, "mean_of_the_atoms_that_hold_it": {"Ge": 0.58}}, "the_slab's_gap_on_these_k_points_eV": 1.89}, "frozen_removal_energy": {"about": "The energy to take the kicked atoms far away with every atom frozen, theirs and the slab's, as single points on the r²SCAN structure. The slab and the free atoms are each neutral, and each the lowest that a few starting spins led to. The other methods start from r²SCAN's electronic states, and only rVV10 has long-range dispersion. Nothing relaxes, so it's more than a desorption energy.", "eV": {"r²SCAN": 3.25, "r²SCAN+rVV10": 3.27, "PBEsol": 3.25, "RPBE": 3.0, "HSE06": 3.23}, "the_methods": "agree that it costs energy", "spread_eV": 0.27, "spread_%_of_r²SCAN's": 8.4, "moments_in_r²SCAN_μB": {"free H": 1, "the slab that is left": 1.0}}, "trials_in_r²SCAN": [{"kick_eV": 3.264, "outcome": "the H turned back", "after_fs": 91, "steps_calculated": 58, "highest_rise_Å": 2.69, "gained_by_changes_of_spin_state_eV": 0.02, "drift_of_the_total_energy_%_of_the_kick": 0.0}, {"kick_eV": 3.443, "outcome": "H leaves", "after_fs": 43, "steps_calculated": 44, "highest_rise_Å": 3.59, "kinetic_energy_along_the_normal_eV": 0.17, "binding_that_remains_eV": 0.02, "spare_eV": 0.15, "gained_by_changes_of_spin_state_eV": 0.03, "drift_of_the_total_energy_%_of_the_kick": 0.1}, {"kick_eV": 4.85, "outcome": "H leaves", "after_fs": 15, "steps_calculated": 34, "highest_rise_Å": 3.01, "kinetic_energy_along_the_normal_eV": 1.58, "binding_that_remains_eV": 0.03, "spare_eV": 1.54, "gained_by_changes_of_spin_state_eV": 0.04, "drift_of_the_total_energy_%_of_the_kick": 0.1}], "the_slowest_flight_that_left": {"about": "In r²SCAN, after the kick of 3.443 eV. The rise, the kinetic energy and the pull are along the normal, for the centre of mass of the kicked atoms with any ligands that hung on them, less any that have broken away. Their moment is that within the PAW spheres, which hold only part of it.", "columns": ["fs", "rise_Å", "kinetic_energy_eV", "the_cell's_potential_energy_eV", "pull_back_eV_per_Å", "moment_μB"], "rows": [[2.22, 0.53, 2.36, 1.08, 2.87, 0.0], [5.2, 1.05, 0.98, 2.41, 2.33, 0.0], [9.7, 1.54, 0.43, 2.92, 0.67, 0.33], [15.96, 2.02, 0.23, 3.13, 0.21, 0.37], [25.19, 2.58, 0.17, 3.2, 0.03, 0.38], [33.93, 3.08, 0.17, 3.22, 0.0, 0.38], [41.34, 3.51, 0.17, 3.22, 0.0, 0.38]], "hardest_pull_eV_per_Å": 2.87, "at_a_rise_of_Å": 0.53, "as_H_comes_clear": {"angle_from_the_normal_deg": 18, "kinetic_energy_of_its_sideways_motion_eV": 0.02, "kinetic_energy_of_the_slab_eV": 0.03, "largest_move_of_an_atom_of_the_slab_Å": 0.24}}, "least_energy_of_a_particle_that_could_give_the_kick": {"about": "By the kinematics of one elastic head-on collision, from the r²SCAN threshold. They hold only for one direct hit from behind the atom, as by an electron that has crossed a thin foil, and aren't thresholds for a plasma's ions.", "an_ion_eV": {"He": 5.22, "Ne": 18.5, "Ar": 34.9, "Kr": 71.4, "Xe": 111.0}, "an_electron_keV": 1.54}, "tests_of_the_method": {"The frozen removal energy in r²SCAN on a Γ-centred 3×3 mesh": {"eV": 3.25, "difference_eV": 0.0, "difference_%": 0.0}}, "structure": {"about": "In Å, with atoms counted from 0.", "cell": [[11.067, 0.0, 0.0], [0.0, 11.067, 0.0], [0.0, 0.0, 26.6]], "symbols": ["Si", "Si", "Ge", "Si", "Ge", "Si", "Ge", "Ge", "Ge", "Si", "Ge", "Si", "Si", "Si", "Ge", "Ge", "H", "H", "H", "H", "H", "H", "H", "H", "H", "H", "H", "H", "H", "H", "H", "H", "Si", "Ge", "Ge", "Si", "Ge", "Si", "Si", "Ge", "Si", "Ge", "Si", "Ge", "Si", "Ge", "Ge", "Si", "Ge", "Si", "Si", "Ge", "Si", "Ge", "Ge", "Si", "Ge", "Si", "Si", "Ge", "Ge", "Ge", "Si", "Si", "Si", "Ge", "Si", "Ge", "Si", "Ge", "Si", "Ge", "H", "H", "H", "H", "Cl", "H", "H", "H", "Cl", "H", "H", "H", "H", "Cl", "Cl", "H", "Cl", "H", "Cl", "H"], "positions": [[8.3, 5.533, 2.959], [0.0, 8.3, 2.959], [8.3, 0.0, 2.959], [0.0, 2.767, 2.959], [2.767, 5.533, 2.959], [5.533, 8.3, 2.959], [2.767, 0.0, 2.959], [5.533, 2.767, 2.959], [9.683, 4.15, 4.343], [1.383, 6.917, 4.343], [9.683, 9.683, 4.343], [1.383, 1.383, 4.343], [4.15, 4.15, 4.343], [6.917, 6.917, 4.343], [4.15, 9.683, 4.343], [6.917, 1.383, 4.343], [7.483, 4.721, 2.046], [9.133, 6.326, 2.044], [0.831, 9.102, 2.049], [10.237, 7.505, 2.044], [7.467, 10.225, 2.018], [9.121, 0.841, 2.006], [10.257, 1.954, 2.036], [0.807, 3.582, 2.037], [3.584, 6.371, 2.0], [1.93, 4.685, 2.029], [6.342, 9.119, 2.042], [4.724, 7.488, 2.036], [1.928, 10.234, 2.017], [3.598, 0.842, 2.015], [6.372, 3.599, 2.017], [4.704, 1.916, 2.021], [0.032, 5.539, 5.674], [2.717, 8.308, 5.779], [11.078, 0.031, 5.759], [2.748, 2.786, 5.67], [5.542, 5.517, 5.718], [8.285, 8.279, 5.682], [5.546, 11.053, 5.692], [8.301, 2.77, 5.821], [1.367, 4.159, 7.018], [4.149, 6.887, 7.173], [1.377, 9.743, 7.172], [4.137, 1.352, 7.029], [6.882, 4.174, 7.166], [9.679, 6.892, 7.046], [6.929, 9.679, 7.079], [9.748, 1.413, 7.179], [2.724, 5.425, 8.551], [5.549, 8.31, 8.479], [2.787, 11.083, 8.508], [5.498, 2.732, 8.519], [8.299, 5.524, 8.446], [11.076, 8.286, 8.488], [8.358, 11.072, 8.522], [0.117, 2.782, 8.451], [3.631, 3.568, 9.91], [6.93, 6.913, 9.755], [4.184, 9.692, 9.802], [6.897, 1.338, 9.946], [9.718, 4.119, 9.786], [1.403, 6.907, 9.939], [9.675, 9.613, 9.861], [1.863, 1.823, 9.766], [4.254, 4.237, 12.175], [8.011, 8.508, 11.148], [5.215, 0.193, 11.17], [8.157, 2.96, 11.22], [8.508, 8.031, 13.42], [2.843, 8.354, 11.237], [0.931, 12.721, 11.922], [-0.276, 5.738, 11.209], [6.032, 6.053, 10.563], [5.154, 5.399, 12.13], [0.042, 5.234, 12.615], [1.968, 9.244, 12.133], [7.375, 9.258, 14.598], [6.926, 9.61, 11.298], [7.202, 4.096, 11.625], [5.555, -0.245, 12.543], [8.06, 6.104, 13.934], [-1.388, 6.794, 11.381], [10.562, 10.392, 10.757], [-0.307, 11.922, 11.946], [0.585, 14.102, 12.315], [10.469, 8.4, 13.866], [2.635, 4.844, 13.272], [3.77, 7.521, 12.141], [5.214, 2.85, 13.348], [-2.27, 13.464, 12.5], [2.148, 11.961, 13.393], [4.137, 1.211, 11.284]], "held_atoms": [0, 1, 2, 3, 4, 5, 6, 7, 8, 9, 10, 11, 12, 13, 14, 15, 16, 17, 18, 19, 20, 21, 22, 23, 24, 25, 26, 27, 28, 29, 30, 31], "kicked_atoms": [74], "direction_of_the_kick": [0, 0, 1], "moves_of_over_0.2_Å_by_the_end_of_the_trial_at_3.443_eV": {"H 74": [-0.74, 0.82, 3.59], "H 81": [0.01, -0.05, 0.23]}}, "run_times": ["r²SCAN relaxation in VASP (92 atoms): 562 s on 32 vCPUs (AMD EPYC).", "single point in VASP (r²SCAN), 6 runs (91 to 92 atoms): 88 to 440 s each on 32 vCPUs (AMD EPYC, Intel Xeon).", "single points of a free atom or molecule in VASP, in several spin states (r²SCAN) (1 atoms): 19 s on 16 vCPUs (Intel Xeon).", "a leg of a r²SCAN trajectory in VASP, 3 runs (92 atoms): 2,605 to 4,197 s each on 32 vCPUs (AMD EPYC, Intel Xeon).", "single points in VASP (r²SCAN, r²SCAN+rVV10, PBEsol, RPBE), 2 runs (91 to 92 atoms): 124 to 443 s each on 32 vCPUs (AMD EPYC).", "single points of a free atom or molecule in VASP, in several spin states (r²SCAN, r²SCAN+rVV10, PBEsol, RPBE) (1 atoms): 44 s on 16 vCPUs (Intel Xeon).", "r²SCAN single point in VASP, with Bader's charges by critic2 (92 atoms): 125 s on 32 vCPUs (AMD EPYC).", "single points in VASP (r²SCAN, HSE06), 2 runs (91 to 92 atoms): 1,290 to 3,093 s each on 32 vCPUs (AMD EPYC).", "single points of a free atom or molecule in VASP, in several spin states (r²SCAN, HSE06) (1 atoms): 64 s on 16 vCPUs (AMD EPYC)."]}